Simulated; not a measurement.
{"formula": "Cs4Mg3CdF12", "space_group": "R-3m", "property": "relaxed structure and formation energy", "method": {"name": "r²SCAN", "program": "dft", "known_error": "On oxides and halides in our tests, it missed measured formation enthalpies by 0.07 eV per atom and volumes by 1% on average. Its competing phases and elements may have used any of our builds. Put on one zero, their energies agreed within 0.13 meV per atom in nine of ten, but about one magnetic run in fifty ended in another state."}, "notes": ["A learned potential took the relaxation's first steps, and DFT finished it. No distortion of lower symmetry was looked for, except any that an order of spins or orbitals brings, so the crystal may be unstable against one.", "The hull is built from a list of measured and predicted phases of these elements, in the same method. Most of those were relaxed by a learned potential and then loosely by DFT, which in a few left the potential's cell as it was.", "A label such as Cs1 counts that element's sites, in the structure's order.", "The formation energy is relative to bcc Cs, hcp Mg, hcp Cd and F₂ molecules.", "Our list of phases has no other structure of this formula, so none was compared.", "The gap of a halide in r²SCAN is typically 25 to 35% too narrow, by our tests."], "values": {"formation_energy_eV_per_atom": -3.318, "energy_above_hull_meV_per_atom": 0, "cohesive_energy_eV_per_atom": 4.29, "band_gap_eV": 6.38, "gap_is_direct": false, "least_direct_gap_eV": 6.4, "density_g_per_cm3": 4.72, "volume_Å3_per_atom": 16.63, "magnetic_order": "none", "dimensions_of_bonding": 3, "is_polar": false, "nearest_neighbours_Å": {"Mg–F": 1.98, "Cd–F": 2.26, "Cs–F": 3.04}, "neighbours": {"Cs1": "12 F (3 at 3.04, 6 at 3.12 and 3 at 3.20 Å) [CsF₁₂ cuboctahedron]", "Cs2": "12 F (6 at 3.13, 3 at 3.17 and 3 at 3.25 Å) [CsF₁₂ anticuboctahedron]", "Mg1": "6 F at 1.98 Å [MgF₆ octahedron, angles 81 to 99°]", "Mg2": "6 F (3 at 1.98 and 3 at 2.05 Å) [MgF₆ octahedron, angles 78 to 96°]", "Cd": "6 F at 2.26 Å [CdF₆ octahedron]", "F1": "2 Mg at 1.98 and 2.05 Å (84° apart) and 4 Cs (1 at 3.04, 2 at 3.13 and 1 at 3.17 Å)", "F2": "1 Mg at 1.98 Å, 1 Cd at 2.26 Å and 4 Cs (2 at 3.12, 1 at 3.20 and 1 at 3.25 Å)"}, "shortest_distances_of_other_pairs_Å": {"Mg–Mg": 2.71, "Cs–Mg": 3.68, "Cs–Cd": 3.88}, "lowest_mixture_of_other_formulas": [{"formula": "Cs7Mg6F19", "space_group": "C2/m", "share_of_atoms": 0.686, "formation_energy_eV_per_atom": -3.472, "structure_is_by_analogy": true}, {"formula": "CsCdF3", "space_group": "Pm-3m", "share_of_atoms": 0.25, "formation_energy_eV_per_atom": -2.729, "structure_is_from": "the Materials Project"}, {"formula": "MgF2", "space_group": "P4_2/mnm", "share_of_atoms": 0.064, "formation_energy_eV_per_atom": -3.835, "structure_is_from": "the Materials Project"}], "energy_above_that_mixture_meV_per_atom": -8}, "structure": {"cell": {"a": 6.219, "c": 29.794}, "sites": [["Cs", "6c", 0, 0, 0.2158], ["Cs", "6c", 0, 0, 0.3695], ["Mg", "3a", 0, 0, 0], ["Mg", "6c", 0, 0, 0.091], ["Cd", "3b", 0, 0, 0.5], ["F", "18h", 0.1384, 0.8616, 0.9563], ["F", "18h", 0.158, 0.842, 0.125]], "relaxed_in": "r²SCAN", "before_relaxation": {"source": "a guess, made by putting other elements into another crystal's structure, and relaxing or resizing it with learned potentials", "space_group": "R-3m", "cell": {"a": 6.216, "c": 29.779}, "sites": [["Cs", "6c", 0, 0, 0.2159], ["Cs", "6c", 0, 0, 0.3695], ["Mg", "3a", 0, 0, 0], ["Mg", "6c", 0, 0, 0.0908], ["Cd", "3b", 0, 0, 0.5], ["F", "18h", 0.1386, 0.8614, 0.9563], ["F", "18h", 0.1579, 0.8421, 0.125]]}}, "notes_on_the_results": {"notes": ["Through its 6 F, Mg1 shares faces with 2 Mg. Through its 6 F, Mg2 shares a face with 1 Mg, and corners with 3 Cd. Through its 6 F, Cd shares corners with 6 Mg. That count leaves out Cs.", "The relaxed crystal is itself among the listed phases, one built by analogy with a form of Cs₄CdNi₃F₁₂.", "No moments survive from a start with parallel spins.", "The band gap is indirect, from a point near k = (0.19, 0, 1.08) to Γ. The least direct gap lies at Γ. Here k is in the reciprocal axes of the conventional cell."]}, "run_times": {"relaxation_and_ground_state": ["The learned potential PET-MAD, first guess at the structure, which DFT may not use (20 atoms): 8 s on 4 vCPUs (AMD EPYC).", "r²SCAN single point, 2 runs (20 atoms): 16 s (32 k-points, spin-polarised) and 22 s (108 k-points) on 4 vCPUs (Intel Xeon).", "r²SCAN relaxation (20 atoms, 32 k-points, 4 steps): 11 s on 4 vCPUs (Intel Xeon).", "r²SCAN single point with band energies (20 atoms, 32 k-points, bands at 40 k-points): 4 s on 16 vCPUs (AMD EPYC).", "r²SCAN single point with band energies (20 atoms, 32 k-points, bands at 14 k-points): 13 s on 4 vCPUs (Intel Xeon).", "Together these used 5.7 vCPU-minutes."]}}